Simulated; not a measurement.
{"formula": "Ta2N", "space_group": "P-31m", "property": "dilute substitutional solute", "of": {"solute": "Bi"}, "method": {"name": "r²SCAN supercell, relaxed in a fixed cell and corrected for its strain", "program": "dft", "known_error": "In pure non-magnetic metals, plain r²SCAN missed 22 measured heats of solution by 0.13 eV on average and up to 0.5, 32 changes of volume by 0.6 Å³ and up to 3.8, with transition metals' the worst, and 18 bindings with a vacancy by 0.07 eV and up to 0.2, and all three heats at saturation were 0.3 to 0.7 eV too high; no compound was checked."}, "notes": ["One atom of Bi took the place of one of Ta or N in a supercell of 72 atoms that repeats every 9.9 Å, and the atoms were relaxed in the fixed cell. Each of three unlike sites was calculated.", "No site between the atoms was calculated. Each relaxation kept its starting symmetry, so a lower form with less would have been missed. Zero-point motion and the entropy of vibrations are left out.", "An element's sites are numbered in the order in which the structure lists them.", "The values leave out spin–orbit coupling."], "caution": "Some of these results are doubtful; see the notes after them.", "values": {"replaces": "Ta", "heat_of_solution_from_its_element_eV": 5.23, "chemical_potential_of_the_replaced_atom_for_that_heat_from_its_element_eV": -0.39, "heat_of_solution_at_saturation_eV": 5.23, "change_of_volume_Å3_per_solute_atom": 9.0}, "structure": {"cell": {"a": 5.292, "c": 4.928}, "sites": [["Ta", "6k", 0.3333, 0, 0.2466], ["N", "1a", 0, 0, 0], ["N", "2d", "1/3", "2/3", 0.5]], "relaxed_in": "r²SCAN", "starting_structure": "a calculated one from the Materials Project"}, "ground_state": {"method": "r²SCAN", "program": "dft", "energy_above_hull_meV_per_atom": 0, "magnetic_order": "none"}, "notes_on_the_results": {"notes": ["Its heat of solution on Ta is 5.23 eV, counted from rhombohedral Bi (space group R-3m). That is for the growth of the host that favours the solute most, with a chemical potential, counted from the element at 0 K, of −0.39 eV for Ta, in equilibrium with solid TaN from the Materials Project. It would be 9.12 eV on N2 and 10.86 eV on N1, in the growth that favours each. None of the compounds of Bi that were calculated would form first in that growth, so the heat at saturation is the same. The higher that is, the less dissolves.", "Relaxing moves the nearest atoms: 3 N by 0.26 Å outwards on average. By the cell's stress and the host's bulk modulus, each atom of Bi would swell the crystal by 9.0 Å³, or 68% of a mean atom's volume. For the fixed cell's strain, 0.05 eV has been taken off its energy there. For so large a misfit, larger cells changed the heats by up to 0.2 eV in our tests. No moment was put on the solute."]}, "run_times": {"this_property": ["Choice of a supercell: 2 s on 16 vCPUs (Intel Xeon).", "r²SCAN single point, 3 runs (9 atoms, 1,200 k-points): 18 to 19 s each on 4 vCPUs (AMD EPYC), summing to 55 s.", "r²SCAN single point, 6 runs (72 atoms): from 42 s (3×3×3 k-mesh, spin-polarised) to 4.2 min (150 k-points) on 16 vCPUs, summing to 11 min.", "r²SCAN relaxation in a fixed cell, 6 runs (72 atoms, 3×3×3 k-mesh): from 33 s (5 steps) to 99 s (6 steps) on 16 vCPUs (AMD EPYC), summing to 6.4 min.", "Together these used 4.6 vCPU-hours.", "Its runs, timed or not, include those on the perfect crystal, but not any shared ones behind its elements' energies and its competing phases."]}}